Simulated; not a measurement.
{"formula": "Sc5MgP6", "space_group": "C2/m", "property": "orbital make-up of the electronic states", "method": {"name": "r²SCAN, with Löwdin's projections of the states", "program": "our DFT code", "known_error": "In our tests on 61 crystals, our DFT code and VASP agreed within 0.05 eV on a centre and 1 point on a share nine times in ten, but another choice of orbitals often changes a share by 10 to 60% of itself, and typically moves a centre by 0.1 eV, or by 0.3 for an early metal's d and 0.7 for a metal's p."}, "notes": ["Our DFT code projects the states on free atoms' orbitals, made orthogonal by Löwdin's method, and our own script averages over energy, so counts and shares are approximate.", "A shell's centre is the mean energy of the middle 80% of its filled states, over all its element's atoms, and its marks are the means around their 10% and 90% points. Its count includes its share of the bonds, so a formally empty shell has one too.", "Energies are from the Fermi level, and states are counted down to −17 eV. A shell may have gaps between its marks, so its centre is a mean and needn't be a level. Weight in a distant band can pull a mark far out, and the centre too.", "Densities of states are of both spins, and are converged to about 5%, except beside narrow peaks and in dips. Those at the Fermi level are averaged over about 0.1 eV, so beside a steep edge they take in its tail.", "The rest of the states lies in shells that aren't named, such as most elements' outer s, or in no orbital, as between the atoms. Most metals' empty p shells aren't projected on, so their neighbours' counts and shares take in part of that weight.", "The d shell of Sc is wide enough to take in part of the neighbours' states, so its weight in the filled states and at the Fermi level can be too high."], "structure": {"cell": {"a": 6.529, "b": 11.317, "c": 6.523, "beta": 109.61}, "sites": [["Sc", "2a", 0, 0, 0], ["Sc", "4g", 0, 0.334, 0], ["Sc", "4h", 0, 0.1671, 0.5], ["Mg", "2d", 0, 0.5, 0.5], ["P", "4i", 0.2467, 0, 0.7528], ["P", "8j", 0.2473, 0.1686, 0.2487]], "relaxed_in": "r²SCAN", "starting_structure": "a calculated one from the Alexandria database"}, "values": {"filled_shells": {"Sc 3d": {"electrons_per_atom": 1.8, "centre_eV": null, "lower_mark_eV": null, "upper_mark_eV": -0.7}, "P 3p": {"electrons_per_atom": 4.2, "centre_eV": -2.0, "lower_mark_eV": -3.6, "upper_mark_eV": -0.6}}, "states_at_the_fermi_level_per_eV_per_atom": 0.21, "mean_states_per_eV_per_atom_in_ranges_from_the_fermi_level": {"−1.5 to 0 eV": 0.75, "−0.3 to 0 eV": 0.34, "0 to 0.3 eV": 0.15, "0 to 1.5 eV": 0.12}, "shares_at_the_fermi_level_percent": {"P 3p": 73, "Sc 3d": 24, "the rest": 3}, "states_at_the_fermi_level_per_eV_per_atom_of_its_element": {"Sc 3d": 0.12, "P 3p": 0.3}}, "ground_state": {"method": "r²SCAN", "program": "our DFT code", "energy_above_hull_meV_per_atom": 76, "magnetic_order": "none"}, "notes_on_the_results": {"notes": ["Part of Sc 3d lies far down, among the s bands, which pull its lower mark down to −7.3 eV, and can pull its centre too, which comes out at −2.16 eV, so neither is given as a value.", "Within 1.5 eV of the Fermi level the density of states, per eV and atom and averaged over about 0.1 eV, is highest (1.50) at the lower end of that range. Within 1.5 eV of the Fermi level it is lowest (0.079) at +0.50 eV."]}, "run_times": {"this_property": ["Our DFT code, r²SCAN single point with density of states (12 atoms, 294 k-points, 1,584-point k-mesh for the density of states): 26 s on 16 vCPUs (AMD EPYC)."]}}